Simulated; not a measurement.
{"formula": "Ba3Sr5Ti8O24", "space_group": "P4/mmm", "property": "dielectric response", "method": {"name": "r²SCAN perturbation theory, at 0 K", "program": "dft", "known_error": "In our tests against measurements, in r²SCAN, electronic permittivities over 5, in transition metals' compounds, were typically 16% too high (12 crystals)."}, "notes": ["The indices and the reflectance, at normal incidence, hold well below the gap and above the vibrations, and the polarisability is by Clausius and Mossotti's relation. A single permittivity is a mean over directions, and the single index and the reflectance follow from the mean electronic permittivity. The principal indices are listed lowest first, and the birefringence is their spread.", "Tensors have x along a and y in the plane of a and b, and a Born tensor is that of the atom at its site's listed position, with a row for each direction of the field. An element's sites are numbered in the structure's order.", "The listed frequencies are harmonic, at Γ and transverse, with each degenerate set given once, and a negative one is imaginary. Stability away from Γ wasn't calculated.", "The remaining notes are on the crystal's structure and ground state.", "The gap in r²SCAN is typically 20 to 30% too narrow, by our tests."], "structure": {"cell": {"a": 7.88, "c": 7.879}, "sites": [["Ba", "1a", 0, 0, 0], ["Ba", "2f", 0, 0.5, 0], ["Sr", "1b", 0, 0, 0.5], ["Sr", "1c", 0.5, 0.5, 0], ["Sr", "1d", 0.5, 0.5, 0.5], ["Sr", "2e", 0, 0.5, 0.5], ["Ti", "8r", 0.2513, 0.2513, 0.2538], ["O", "4j", 0.2534, 0.2534, 0], ["O", "4k", 0.2515, 0.2515, 0.5], ["O", "8s", 0.251, 0, 0.2575], ["O", "8t", 0.2528, 0.5, 0.2554]], "relaxed_in": "r²SCAN", "starting_structure": "a calculated one from the Materials Project"}, "values": {"static_permittivity": null, "electronic_permittivity": 5.79, "ionic_permittivity": null, "refractive_index": 2.41, "principal_refractive_indices": [2.406, 2.406, 2.407], "birefringence": 0.001, "reflectance_below_the_gap": 0.171, "electronic_polarisability_Å3_per_formula_unit": 71.8, "static_permittivity_tensor": null, "electronic_permittivity_tensor": [[5.79, 0, 0], [0, 5.79, 0], [0, 0, 5.8]], "born_charges_e": [{"site": "Ba1", "mean": 2.74, "tensor": [[2.74, 0, 0], [0, 2.74, 0], [0, 0, 2.72]]}, {"site": "Ba2", "mean": 2.73, "tensor": [[2.73, 0, 0], [0, 2.75, 0], [0, 0, 2.7]]}, {"site": "Sr1", "mean": 2.53, "tensor": [[2.52, 0, 0], [0, 2.52, 0], [0, 0, 2.56]]}, {"site": "Sr2", "mean": 2.54, "tensor": [[2.56, 0, 0], [0, 2.56, 0], [0, 0, 2.52]]}, {"site": "Sr3", "mean": 2.51}, {"site": "Sr4", "mean": 2.52, "tensor": [[2.51, 0, 0], [0, 2.51, 0], [0, 0, 2.54]]}, {"site": "Ti", "mean": 7.16, "tensor": [[7.16, 0, 0], [0, 7.16, 0], [0, 0, 7.17]]}, {"site": "O1", "mean": -3.25, "tensor": [[-2.13, 0.07, 0], [0.07, -2.13, 0], [0, 0, -5.51]]}, {"site": "O2", "mean": -3.27, "tensor": [[-1.96, 0.01, 0], [0.01, -1.96, 0], [0, 0, -5.89]]}, {"site": "O3", "mean": -3.25, "tensor": [[-2.07, 0, -0.01], [0, -5.62, 0], [-0.01, 0, -2.06]]}, {"site": "O4", "mean": -3.26, "tensor": [[-2.01, 0, -0.05], [0, -5.75, 0], [-0.05, 0, -2.01]]}], "infrared_active_frequencies_cm-1": [-147, -145, 98, 104, 106, 109, 110, 111, 115, 116, 117, 136, 137, 163, 164, 165, 165, 264, 278, 279, 283, 334, 335, 338, 439, 440, 468, 472, 472, 502, 508, 718, 726], "permittivity_that_each_adds": null, "other_optical_frequencies_cm-1": [-90, -88, -77, -73, -65, -23, -6, 105, 113, 116, 119, 127, 153, 178, 179, 188, 194, 267, 277, 277, 279, 279, 309, 311, 318, 333, 338, 339, 347, 355, 387, 399, 411, 420, 422, 433, 443, 448, 453, 465, 470, 472, 475, 476, 476, 477, 488, 542, 543, 544, 771, 776, 810], "highest_polar_longitudinal_frequency_cm-1": 774}, "ground_state": {"method": "r²SCAN", "program": "dft", "energy_above_hull_meV_per_atom": 5, "magnetic_order": "none"}, "notes_on_the_results": {"notes": ["The static permittivity is too unsure to count as a result. A vibration at Γ is imaginary, at 147i cm⁻¹, so in r²SCAN the crystal would distort, unless zero-point motion or heat holds it. The ions' response holds only at a minimum. Moving the atoms along the vibration at 147i cm⁻¹ would lower the space group to P4mm. From the electrons and the real vibrations alone, the static permittivity would be 8.06 in the plane of a and b and 7.95 along c, with a mean of 8.02. That leaves out a polar vibration that came out imaginary or at zero, so a real crystal's value may be far higher for a field along that vibration's dipole.", "The lowest optical vibration's kinetic energy is 59% O and 40% Ti, and the highest one's 100% O.", "By site, the lowest vibration's kinetic energy is 40% Ti, 20% O1, 16% O4, 12% O3 and 10% O2.", "The structure's symmetry forbids piezoelectricity."]}, "run_times": {"this_property": ["r²SCAN DFPT Γ-point phonons, permittivity and Born charges with their ground state (40 atoms, 36 k-points, further k-points of its own for the field's response): 2.7 min on 16 vCPUs (AMD EPYC)."]}}